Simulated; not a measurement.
{"series": "Ions by the loss of X from GaBrX, in the gas", "what_changes": "the ligand X", "about": "These values are gathered from the members' own records, and the series may have further members that aren't given here. A pair of members is compared in the methods that have both. The methods disagree on it if two put it in opposite orders, each by more than any stated margin, and it's otherwise too close to tell if one is within that margin. Signs are counted likewise. A percentage is null where the mean size is within the margin. Agreement between methods doesn't show that they're right.", "quantities": [{"quantity": "the threshold at 0 K of dissociative attachment, with the electron on what is lost, in eV", "methods_and_checks": ["A threshold is the least energy that an electron has to bring for the parts at rest, with no barrier or resonance calculated, and a negative one means that the step gives out energy. Single points in PySCF, in a triple-zeta basis with diffuse functions (quadruple zeta for CCSD(T)), on ωB97X-D3(BJ) structures, with a shared spin–orbit shift and, unless the value is vertical, zero-point energy. A member may never have been made. Each ion has the lowest form that any start reached. Other isomers weren't searched for, and may lie lower. Thresholds of attachment aren't checked against measurements."], "members": [{"member": "e⁻ + GaHBr → GaBr + H⁻ (X = H)", "ωB97M-V": 0.19, "PBE0-D3(BJ)": 0.41, "r²SCAN-D4": 0.47, "B2GP-PLYP-D3(BJ)": 0.42, "CCSD(T)": 0.24}, {"member": "e⁻ + GaMeBr → GaBr + CH3⁻ (X = Me)", "ωB97M-V": 0.79, "PBE0-D3(BJ)": 1.0, "r²SCAN-D4": 1.02, "B2GP-PLYP-D3(BJ)": 0.89, "CCSD(T)": 0.78}, {"member": "e⁻ + GaFBr → GaBr + F⁻ (X = F)", "ωB97M-V": -0.25, "PBE0-D3(BJ)": -0.11, "r²SCAN-D4": 0.05, "B2GP-PLYP-D3(BJ)": -0.21, "CCSD(T)": -0.21}, {"member": "e⁻ + GaClBr → GaBr + Cl⁻ (X = Cl)", "ωB97M-V": -1.55, "PBE0-D3(BJ)": -1.35, "r²SCAN-D4": -1.27, "B2GP-PLYP-D3(BJ)": -1.44, "CCSD(T)": -1.51}, {"member": "e⁻ + GaBr2 → GaBr + Br⁻ (X = Br)", "ωB97M-V": -1.8, "PBE0-D3(BJ)": -1.6, "r²SCAN-D4": -1.53, "B2GP-PLYP-D3(BJ)": -1.67, "CCSD(T)": -1.79}, {"member": "e⁻ + GaBrI → GaBr + I⁻ (X = I)", "ωB97M-V": -2.11, "PBE0-D3(BJ)": -1.88, "r²SCAN-D4": -1.83, "B2GP-PLYP-D3(BJ)": -1.91, "CCSD(T)": -2.09}], "agreement": {"margin": 0.05, "all methods": {"on_each_member's_sign": {"agree": 5, "disagree": 0, "too_close_to_tell": 1}, "on_each_pair's_order": {"agree": 15, "disagree": 0}}, "PBE0-D3(BJ) against ωB97M-V": {"on_each_member's_sign": {"agree": 6, "disagree": 0}, "on_each_pair's_order": {"agree": 15, "disagree": 0}, "mean_difference": 0.2, "mean_absolute_difference_as_percent_of_the_mean_size": 17.9, "mean_absolute_difference_in_changes_between_members_as_percent_of_their_mean_size": 2.4}, "r²SCAN-D4 against ωB97M-V": {"on_each_member's_sign": {"agree": 5, "disagree": 0, "too_close_to_tell": 1}, "on_each_pair's_order": {"agree": 15, "disagree": 0}, "mean_difference": 0.273, "mean_absolute_difference_as_percent_of_the_mean_size": 24.5, "mean_absolute_difference_in_changes_between_members_as_percent_of_their_mean_size": 1.7}, "B2GP-PLYP-D3(BJ) against ωB97M-V": {"on_each_member's_sign": {"agree": 6, "disagree": 0}, "on_each_pair's_order": {"agree": 15, "disagree": 0}, "mean_difference": 0.135, "mean_absolute_difference_as_percent_of_the_mean_size": 12.1, "mean_absolute_difference_in_changes_between_members_as_percent_of_their_mean_size": 5.8}, "CCSD(T) against ωB97M-V": {"on_each_member's_sign": {"agree": 6, "disagree": 0}, "on_each_pair's_order": {"agree": 15, "disagree": 0}, "mean_difference": 0.025, "mean_absolute_difference_as_percent_of_the_mean_size": 2.5, "mean_absolute_difference_in_changes_between_members_as_percent_of_their_mean_size": 1.9}}}, {"quantity": "the threshold at 0 K of dissociative ionisation, in eV", "methods_and_checks": ["A threshold is the least energy that an electron has to bring for the parts at rest, with no barrier or resonance calculated, and a negative one means that the step gives out energy. Single points in PySCF, in a triple-zeta basis with diffuse functions (quadruple zeta for CCSD(T)), on ωB97X-D3(BJ) structures, with a shared spin–orbit shift and, unless the value is vertical, zero-point energy. A member may never have been made. Each ion has the lowest form that any start reached. Other isomers weren't searched for, and may lie lower. The check that follows covers only the members that are marked as within it. On 16 measured thresholds of dissociative ionisation (of halomethanes, three hydrides and three carbonyls), ωB97M-V is off by a mean of 0.25 eV (2.1%), which passes the limit of 3% that was set beforehand, as do its trends."], "members": [{"member": "e⁻ + GaHBr → GaBr⁺ + H + 2 e⁻ (X = H)", "ωB97M-V": 10.55, "PBE0-D3(BJ)": 10.51, "r²SCAN-D4": 10.69, "B2GP-PLYP-D3(BJ)": 10.46, "CCSD(T)": 10.59}, {"member": "e⁻ + GaMeBr → GaBr⁺ + CH3 + 2 e⁻ (X = Me)", "ωB97M-V": 10.44, "PBE0-D3(BJ)": 10.44, "r²SCAN-D4": 10.44, "B2GP-PLYP-D3(BJ)": 10.38, "CCSD(T)": 10.46}, {"member": "e⁻ + GaFBr → GaBr⁺ + F + 2 e⁻ (X = F)", "ωB97M-V": 12.68, "PBE0-D3(BJ)": 12.63, "r²SCAN-D4": 12.88, "B2GP-PLYP-D3(BJ)": 12.68, "CCSD(T)": 12.76}, {"member": "e⁻ + GaClBr → GaBr⁺ + Cl + 2 e⁻ (X = Cl)", "ωB97M-V": 11.63, "PBE0-D3(BJ)": 11.68, "r²SCAN-D4": 11.84, "B2GP-PLYP-D3(BJ)": 11.6, "CCSD(T)": 11.64}, {"member": "e⁻ + GaBr2 → GaBr⁺ + Br + 2 e⁻ (X = Br)", "ωB97M-V": 11.02, "PBE0-D3(BJ)": 11.18, "r²SCAN-D4": 11.34, "B2GP-PLYP-D3(BJ)": 11.1, "CCSD(T)": 11.1}, {"member": "e⁻ + GaBrI → GaBr⁺ + I + 2 e⁻ (X = I)", "ωB97M-V": 10.41, "PBE0-D3(BJ)": 10.61, "r²SCAN-D4": 10.72, "B2GP-PLYP-D3(BJ)": 10.54, "CCSD(T)": 10.48}], "agreement": {"margin": 0.05, "all methods": {"on_each_member's_sign": {"agree": 6, "disagree": 0}, "on_each_pair's_order": {"agree": 13, "disagree": 1, "too_close_to_tell": 1}}, "PBE0-D3(BJ) against ωB97M-V": {"on_each_member's_sign": {"agree": 6, "disagree": 0}, "on_each_pair's_order": {"agree": 13, "disagree": 1, "too_close_to_tell": 1}, "mean_difference": 0.0533, "mean_absolute_difference_as_percent_of_the_mean_size": 0.7, "mean_absolute_difference_in_changes_between_members_as_percent_of_their_mean_size": 12.3}, "r²SCAN-D4 against ωB97M-V": {"on_each_member's_sign": {"agree": 6, "disagree": 0}, "on_each_pair's_order": {"agree": 13, "disagree": 0, "too_close_to_tell": 2}, "mean_difference": 0.197, "mean_absolute_difference_as_percent_of_the_mean_size": 1.8, "mean_absolute_difference_in_changes_between_members_as_percent_of_their_mean_size": 13.8}, "B2GP-PLYP-D3(BJ) against ωB97M-V": {"on_each_member's_sign": {"agree": 6, "disagree": 0}, "on_each_pair's_order": {"agree": 13, "disagree": 1, "too_close_to_tell": 1}, "mean_difference": 0.005, "mean_absolute_difference_as_percent_of_the_mean_size": 0.6, "mean_absolute_difference_in_changes_between_members_as_percent_of_their_mean_size": 10.1}, "CCSD(T) against ωB97M-V": {"on_each_member's_sign": {"agree": 6, "disagree": 0}, "on_each_pair's_order": {"agree": 14, "disagree": 0, "too_close_to_tell": 1}, "mean_difference": 0.05, "mean_absolute_difference_as_percent_of_the_mean_size": 0.4, "mean_absolute_difference_in_changes_between_members_as_percent_of_their_mean_size": 3.6}}}, {"quantity": "the threshold at 0 K of dissociative attachment, with the electron on what remains, in eV", "methods_and_checks": ["A threshold is the least energy that an electron has to bring for the parts at rest, with no barrier or resonance calculated, and a negative one means that the step gives out energy. Single points in PySCF, in a triple-zeta basis with diffuse functions (quadruple zeta for CCSD(T)), on ωB97X-D3(BJ) structures, with a shared spin–orbit shift and, unless the value is vertical, zero-point energy. A member may never have been made. Each ion has the lowest form that any start reached. Other isomers weren't searched for, and may lie lower. Thresholds of attachment aren't checked against measurements."], "members": [{"member": "e⁻ + GaHBr → GaBr⁻ + H (X = H)", "ωB97M-V": 0.67, "PBE0-D3(BJ)": 0.61, "r²SCAN-D4": 0.71, "B2GP-PLYP-D3(BJ)": 0.65, "CCSD(T)": 0.65}, {"member": "e⁻ + GaMeBr → GaBr⁻ + CH3 (X = Me)", "ωB97M-V": 0.55, "PBE0-D3(BJ)": 0.54, "r²SCAN-D4": 0.46, "B2GP-PLYP-D3(BJ)": 0.56, "CCSD(T)": 0.52}, {"member": "e⁻ + GaFBr → GaBr⁻ + F (X = F)", "ωB97M-V": 2.8, "PBE0-D3(BJ)": 2.73, "r²SCAN-D4": 2.9, "B2GP-PLYP-D3(BJ)": 2.87, "CCSD(T)": 2.82}, {"member": "e⁻ + GaClBr → GaBr⁻ + Cl (X = Cl)", "ωB97M-V": 1.75, "PBE0-D3(BJ)": 1.78, "r²SCAN-D4": 1.86, "B2GP-PLYP-D3(BJ)": 1.78, "CCSD(T)": 1.7}, {"member": "e⁻ + GaBr2 → GaBr⁻ + Br (X = Br)", "ωB97M-V": 1.14, "PBE0-D3(BJ)": 1.28, "r²SCAN-D4": 1.36, "B2GP-PLYP-D3(BJ)": 1.28, "CCSD(T)": 1.16}, {"member": "e⁻ + GaBrI → GaBr⁻ + I (X = I)", "ωB97M-V": 0.53, "PBE0-D3(BJ)": 0.71, "r²SCAN-D4": 0.74, "B2GP-PLYP-D3(BJ)": 0.72, "CCSD(T)": 0.54}], "agreement": {"margin": 0.05, "all methods": {"on_each_member's_sign": {"agree": 6, "disagree": 0}, "on_each_pair's_order": {"agree": 13, "disagree": 1, "too_close_to_tell": 1}}, "PBE0-D3(BJ) against ωB97M-V": {"on_each_member's_sign": {"agree": 6, "disagree": 0}, "on_each_pair's_order": {"agree": 13, "disagree": 1, "too_close_to_tell": 1}, "mean_difference": 0.035, "mean_absolute_difference_as_percent_of_the_mean_size": 6.6, "mean_absolute_difference_in_changes_between_members_as_percent_of_their_mean_size": 12.3}, "r²SCAN-D4 against ωB97M-V": {"on_each_member's_sign": {"agree": 6, "disagree": 0}, "on_each_pair's_order": {"agree": 13, "disagree": 0, "too_close_to_tell": 2}, "mean_difference": 0.0983, "mean_absolute_difference_as_percent_of_the_mean_size": 10.3, "mean_absolute_difference_in_changes_between_members_as_percent_of_their_mean_size": 13.4}, "B2GP-PLYP-D3(BJ) against ωB97M-V": {"on_each_member's_sign": {"agree": 6, "disagree": 0}, "on_each_pair's_order": {"agree": 13, "disagree": 1, "too_close_to_tell": 1}, "mean_difference": 0.07, "mean_absolute_difference_as_percent_of_the_mean_size": 6.2, "mean_absolute_difference_in_changes_between_members_as_percent_of_their_mean_size": 9.6}, "CCSD(T) against ωB97M-V": {"on_each_member's_sign": {"agree": 6, "disagree": 0}, "on_each_pair's_order": {"agree": 14, "disagree": 0, "too_close_to_tell": 1}, "mean_difference": -0.00833, "mean_absolute_difference_as_percent_of_the_mean_size": 2.0, "mean_absolute_difference_in_changes_between_members_as_percent_of_their_mean_size": 3.4}}}]}